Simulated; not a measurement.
{"formula": "Hg(NO3)I", "space_group": "Pnma", "property": "relaxed structure and formation energy", "method": {"name": "r²SCAN+rVV10", "program": "dft", "known_error": "On layered crystals in our tests, it missed measured formation enthalpies by 0.08 eV per atom and volumes by 1.9% on average. Its competing phases and elements may have used any of our builds. Put on one zero, their energies agreed within 0.13 meV per atom in nine of ten, but about one magnetic run in fifty ended in another state."}, "notes": ["The values with spin–orbit coupling rest on a further run, with no atom moved. All the others leave it out.", "The hull is built from a list of measured and predicted phases of these elements, in the same method. Most of those were relaxed by a learned potential and then loosely by DFT, which in a few left the potential's cell as it was.", "A label such as O1 counts that element's sites, in the structure's order.", "Our list of phases has no other structure of this formula, so none was compared.", "The gap in r²SCAN+rVV10 is typically 20 to 30% too narrow, by our tests."], "values": {"formation_energy_eV_per_atom": -0.378, "energy_above_hull_meV_per_atom": 0, "cohesive_energy_eV_per_atom": 2.97, "band_gap_eV": 2.74, "gap_is_direct": false, "least_direct_gap_eV": 2.75, "density_g_per_cm3": 5.41, "volume_Å3_per_atom": 19.94, "magnetic_order": "none", "formation_energy_with_spin_orbit_eV_per_atom": -0.373, "band_gap_with_spin_orbit_eV": 2.69, "least_direct_gap_with_spin_orbit_eV": 2.73, "dimensions_of_bonding": 2, "is_polar": false, "nearest_neighbours_Å": {"N–O": 1.25, "Hg–O": 2.64, "Hg–I": 2.69}, "neighbours": {"Hg": "6 O (2 at 2.64, 2 at 2.67 and 2 at 3.06 Å) and 2 I at 2.69 Å", "N": "3 O (2 at 1.25 and 1 at 1.27 Å)", "I": "2 Hg at 2.69 Å (85° apart)", "O1": "1 N at 1.27 Å and 2 Hg at 2.64 Å", "O2": "1 N at 1.25 Å and 2 Hg at 2.67 and 3.06 Å"}, "shortest_distances_of_other_pairs_Å": {"Hg–N": 3.06, "Hg–Hg": 3.65}, "lowest_mixture_of_other_formulas": [{"formula": "Hg(NO3)2", "space_group": "Pca2_1", "share_of_atoms": 0.75, "formation_energy_eV_per_atom": -0.38, "structure_is_by_analogy": true}, {"formula": "HgI2", "space_group": "Cmc2_1", "share_of_atoms": 0.25, "formation_energy_eV_per_atom": -0.332, "structure_is_from": "the Materials Project"}], "energy_above_that_mixture_meV_per_atom": -10}, "structure": {"cell": {"a": 7.268, "b": 5.248, "c": 12.547}, "sites": [["Hg", "4c", 0.0949, 0.25, 0.2351], ["N", "4c", 0.071, 0.25, 0.845], ["I", "4c", 0.3727, 0.25, 0.0932], ["O", "4c", 0.4376, 0.25, 0.72], ["O", "8d", 0.1354, 0.0423, 0.8765]], "relaxed_in": "r²SCAN+rVV10", "before_relaxation": {"source": "a calculated one from the Materials Project", "space_group": "Pnma", "cell": {"a": 7.627, "b": 5.485, "c": 12.947}, "sites": [["Hg", "4c", 0.0778, 0.25, 0.2136], ["N", "4c", 0.0625, 0.25, 0.8567], ["I", "4c", 0.3869, 0.25, 0.1066], ["O", "4c", 0.4311, 0.25, 0.7043], ["O", "8d", 0.1275, 0.049, 0.8868]]}}, "notes_on_the_results": {"notes": ["DFT reaches this structure both by itself and after a learned potential has taken the relaxation's first steps. No distortion of lower symmetry was looked for, except any that an order of spins or orbitals brings, so the crystal may be unstable against one.", "Through its 2 I and 6 O, Hg shares faces with 2 Hg, edges with 2 N, and corners with 2 Hg and 2 N. Through its 3 O, N shares edges with 2 Hg, and corners with 2 Hg.", "The strongest bonds, judged by their lengths, form layers, and the shortest contact between those is I–O at 3.40 Å.", "The formation energy is relative to solid Hg, N₂ molecules, solid I₂ and O₂ molecules.", "No moments survive from a start with parallel spins.", "The band gap is indirect, from the zone-boundary point k = (0, 0.5, 0.5) to a point near k = (0.3, 0, 0). The least direct gap lies at a point near k = (0.3, 0, 0). Here k is in the reciprocal axes of the conventional cell."]}, "run_times": {"relaxation_and_ground_state": ["r²SCAN+rVV10 single point, 2 runs (24 atoms, 24 k-points, spin-polarised): 14 to 17 s each on 16 vCPUs (AMD EPYC).", "r²SCAN+rVV10 single point (24 atoms, 12 k-points): 13 s on 4 vCPUs (AMD EPYC).", "r²SCAN+rVV10 relaxation, 4 runs (24 atoms): from 13 s (12 k-points, 4 steps) to 22 s (24 k-points, 9 steps) on 16 vCPUs (AMD EPYC), summing to 66 s.", "r²SCAN+rVV10 single point with band energies, 2 runs (24 atoms, 24 k-points): 15 s (bands at 35 k-points) and 18 s (bands at 60 k-points) on 16 vCPUs (AMD EPYC).", "r²SCAN+rVV10+SOC single point with band energies (24 atoms, 12 k-points, bands at 14 k-points): 30 s on 16 vCPUs (AMD EPYC).", "Together these used 44 vCPU-minutes."]}}